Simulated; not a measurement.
{"formula": "SmCuW2O8", "space_group": "P-1", "property": "band gap under pressure", "method": {"name": "r²SCAN, from cells of slightly less and more volume with the shape and atoms relaxed, at 0 K", "program": "our DFT code", "known_error": "In our tests of r²SCAN on nine mostly stiff crystals without moments, the gap's dE/d ln V was on average 1.0 eV from the measured one and its dE/dP 7 meV per GPa, though a soft crystal's error per GPa can be many times that; none of those tests used our PAW files with 4f in the core."}, "notes": ["With 4f held in the core, the band edges are those of the other electrons, and the real crystal may have a 4f level between them.", "The slopes leave out spin–orbit coupling, which can change them.", "The remaining notes are on the crystal's structure and ground state.", "Sm is calculated as trivalent, with its 4f electrons held in the core, so their moment and levels are left out. Its PAW file is pslibrary's, regenerated with an added f projector that was set by agreement with VASP.", "r²SCAN binds monovalent Cu in oxides too weakly against divalent Cu and the metal, by about 0.1 eV for each Cu atom in our test against measurement. So it makes Cu₂O unstable against CuO and Cu, though the real one is stable. Sm's empty 4f level may really lie below the conduction band, and narrow the gap.", "r²SCAN puts Cu's and Ag's filled d levels too high, so such a compound's gap is typically 0.8 to 1.5 eV too narrow, and can close.", "The ground state's values with spin–orbit coupling are our DFT code's without it, plus the changes that VASP finds in r²SCAN, since our DFT code can't add it with our PAW files that hold 4f electrons in the core."], "caution": "Some of these results are doubtful; see the notes after them.", "structure": {"cell": {"a": 7.164, "b": 7.343, "c": 7.465, "alpha": 115.18, "beta": 115.29, "gamma": 91.39}, "sites": [["Sm", "2i", 0.1775, 0.2827, 0.4528], ["Cu", "2i", 0.2258, 0.6869, -0.0324], ["W", "2i", 0.2714, 0.3006, 0.0327], ["W", "2i", 0.3526, 0.8965, 0.6998], ["O", "2i", 0.0565, 0.3118, 0.1004], ["O", "2i", 0.1446, 0.9909, 0.8019], ["O", "2i", 0.1771, 0.6393, 0.5521], ["O", "2i", 0.1918, 0.3638, 0.8074], ["O", "2i", 0.2851, 0.9864, 0.5033], ["O", "2i", 0.39, 0.1722, 0.263], ["O", "2i", 0.4672, 0.5352, 0.2639], ["O", "2i", 0.4832, 0.8269, 0.0138]], "relaxed_in": "r²SCAN", "starting_structure": "a measured one from the Crystallography Open Database"}, "values": {"gap_slope_with_pressure_meV_per_GPa": 4.2, "gap_slope_with_log_volume_eV": -0.41, "least_direct_gap_slope_with_log_volume_eV": null, "hydrostatic_bulk_modulus_GPa": 95.5}, "ground_state": {"method": "r²SCAN", "program": "our DFT code", "energy_above_hull_meV_per_atom": 20, "band_gap_eV": 1.43, "band_gap_with_spin_orbit_eV": 1.37, "magnetic_order_without_4f_moments": "none"}, "notes_on_the_results": {"notes": ["With 2% less and more volume (steps of 0.02 in ln V), and the shape and atoms relaxed, the pressure changes by +1.97 and −1.84 GPa, which is a bulk modulus of 95.5 GPa. Each 1% of volume changes a by 0.09%, b by 0.37% and c by 0.43%, and the angles too.", "The r²SCAN gap changes by +11 meV when squeezed and by −5 meV when stretched, so dE/d ln V is −0.41 eV and dE/dP is 4.2 meV per GPa. The two sides differ, so that slope is rough.", "The least direct gap changes by +22 meV when squeezed and by −12 meV when stretched. Those make no single slope. The squeezed side alone gives a dE/d ln V of −1.08 eV and the stretched side −0.62, and neither counts as a result.", "A slope of under 1 eV in the volume is within the method's error, so even its sign is unsure."]}, "run_times": {"this_property": ["Our DFT code, r²SCAN relaxation in a fixed cell, 9 runs (24 atoms, 150 k-points): from 38 s (3 steps) to 74 s (6 steps) on 16 vCPUs (AMD EPYC), summing to 9.1 min.", "Our DFT code, r²SCAN single point with band energies, 3 runs (24 atoms, 36 k-points, bands at 39 k-points): 10 to 13 s each on 16 vCPUs (AMD EPYC), summing to 34 s.", "Together these used 2.6 vCPU-hours."]}}